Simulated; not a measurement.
{"formula": "BaPt(AsO4)2", "space_group": "C2/m", "property": "spin–orbit splittings at the band edges", "method": {"name": "r²SCAN with spin–orbit coupling", "program": "dft", "known_error": "In our tests on 11 semiconductors with no atom heavier than tellurium, r²SCAN's split-off energies were typically 5% under the measured ones (in Carrier and Wei, arXiv:cond-mat/0403409), while its gaps are usually too narrow, and its spin splittings have had only one test against measurement (Sakano et al., arXiv:1205.3005)."}, "notes": ["The bands, and so the gap, were made self-consistent with spin–orbit coupling, with no atom moved.", "The crystal has an inversion, which with time reversal keeps every level twofold, so no band's spins are split.", "Coordinates of k are in the reciprocal axes of the conventional cell.", "The remaining notes are on the crystal's structure and ground state.", "In our tests on compounds of Rh, Ir, Pd, Pt or Au with oxygen or a halogen, the gap in r²SCAN was typically 30 to 50% narrower than HSE06's, which may itself be too wide."], "values": {"r²SCAN_gap_without_the_coupling_eV": 1.96, "r²SCAN_gap_with_the_coupling_eV": 2.05, "valence_top_at": "near k = (0.99, 0.01, −0.12)", "conduction_bottom_at": "zone-boundary point k = (0.5, 0.5, 0)", "valence_spin_splitting_meV": 0, "valence_spin_splitting_coefficient_α_eV_Å": 0, "conduction_spin_splitting_meV": 0, "conduction_spin_splitting_coefficient_α_eV_Å": 0}, "structure": {"cell": {"a": 8.154, "b": 5.436, "c": 7.888, "beta": 95.17}, "sites": [["Ba", "2a", 0, 0, 0], ["Pt", "2c", 0, 0, 0.5], ["As", "4i", 0.3732, 0, 0.6948], ["O", "4i", 0.2443, 0, 0.5148], ["O", "4i", 0.312, 0, 0.8899], ["O", "8j", 0.0001, 0.2466, 0.3108]], "relaxed_in": "r²SCAN", "starting_structure": "a calculated one, made by putting other elements into a structure from the Materials Project or the Crystallography Open Database and relaxing it with the learned potential PET-OMat"}, "ground_state": {"method": "r²SCAN", "program": "dft", "energy_above_hull_meV_per_atom": 21, "magnetic_order": "none"}, "notes_on_the_results": {"notes": ["Without the coupling, neither edge is a threefold level that lies clear of the other bands, so no split-off energy is given."]}, "run_times": {"this_property": ["r²SCAN+SOC single point with band energies (12 atoms, 63 k-points, with a search for the band edges over many further k-points): 24 s on 16 vCPUs (AMD EPYC)."]}}